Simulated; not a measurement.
{"material": "amorphous Dy₀.₉Al₀.₁O₀.₉₁N₀.₃₉ on GaN", "family": "amorphous insulators on GaN and silicon carbide", "design": {"channel": "GaN", "host": "Dy", "guest": "Al", "share": 0.1, "nitrogen": 0.3}, "what": "one periodic stack of amorphous Dy₀.₉Al₀.₁O₀.₉₁N₀.₃₉ and GaN(0001), with two interfaces", "formula": "Al5Dy42Ga120H18N141O48", "method": "Quenched from the melt with the learned potential PET-MAD, and partly relaxed in r²SCAN (our DFT code) with the channel's inner planes held. The barriers use this stack's line-up, HSE06 edges for the channel, and dielectric-dependent PBE0 edges for the vibrating glass. The channel is two mirrored halves, whose backs are capped with hydrogen and face each other across a gap.", "check_against_measurements": {"summary": "Barriers for holes were compared with 18 photoemission values from three groups, mostly of simple oxides on GaN. A change of insulator within one group's values was 0.63 eV off, against 1.03 eV for predicting no change, but among the metal oxides alone it was hardly better than predicting no change. Barriers for electrons failed the same check (1.6 eV off, no better than no change), and oxynitrides, the interface's own dipole and the other properties are unchecked.", "properties": {"barrier for holes": {"bar": "missed, with an error in a change of 0.63 eV, where 0.5 was allowed and predicting no change gives 1.03", "least_change_taken_as_resolved": "0.65 eV"}}, "failed": {"barrier for electrons": "an error in a change of 1.63 eV, against a bar of 0.50 and 1.60 for predicting no change"}}, "known_limit": "Against 12 measured cases on GaN and SiC, ten of this method's conduction edges were within about 0.8 eV, as often high as low. MgO's was about 3 eV too low, and that of an oxide of Al and Ti 1.5 eV too high. So a change in the barrier for electrons between insulators was no better than predicting none. Where our DFT code holds a lanthanide's 4f shell in the core, it uses pslibrary's PAW files with an added f projector. That projector was set by agreement with VASP, so a repeat in VASP isn't wholly independent.", "caveats": ["The learned potential treated Dy as Y. DFT has Dy with its 4f shell in the core, so the edges leave out any 4f levels.", "By our own rule, a cell is partly crystallised if its cations' strongest Bragg peak is over half a perfect crystal's. Glassy ones have 0.15 to 0.4 of it, and some lie between.", "The hybrid's gaps of these glasses can miss those of real films by about 2 eV either way. Silica's is 9.9 eV against a measured 8.9 (Afanas'ev and Stesmans, 2000), and MgO's barriers on GaN are 2.3 eV for holes and 0.1 for electrons, against a measured 1.2 and 2.8 (Supardan and colleagues, 2019)."], "quench_ps": 13.8, "partly_crystallised": false, "strongest_bragg_peak_of_the_cations": 0.31, "barriers_ev": {"electrons": 0.856, "holes": -0.517}, "r2scan_gap_at_one_k_point_ev": 1.349, "largest_force_left_ev_angstrom": 0.119, "structure_from_learned_potential": {"lattice_angstrom": [[9.567, 5.524, 0.0], [-9.567, 5.524, 0.0], [0.0, 0.0, 47.984]], "sites_fractional": [["Ga", 0.9995, 0.5031, 0.5871], ["Ga", 0.1653, 0.8359, 0.5839], ["Ga", 0.9952, 0.0055, 0.5873], ["Ga", 0.1675, 0.337, 0.5879], ["Ga", 0.3289, 0.671, 0.584], ["Ga", 0.3245, 0.1601, 0.5902], ["Ga", 0.4957, 0.4991, 0.5776], ["Ga", 0.6685, 0.8356, 0.5831], ["Ga", 0.501, 0.9991, 0.5836], ["Ga", 0.6559, 0.3276, 0.5863], ["Ga", 0.8335, 0.6659, 0.5766], ["Ga", 0.8291, 0.177, 0.5864], ["N", 0.1617, 0.6678, 0.5711], ["N", 0.3332, 0.0022, 0.5718], ["N", 0.1655, 0.1685, 0.5729], ["N", 0.3315, 0.504, 0.5714], ["N", 0.4989, 0.8307, 0.5705], ["N", 0.4904, 0.3286, 0.5725], ["N", 0.6652, 0.6646, 0.5696], ["N", 0.8314, 0.0077, 0.572], ["N", 0.6635, 0.1697, 0.5707], ["N", 0.8274, 0.4949, 0.5721], ["N", 0.9965, 0.8374, 0.571], ["N", 0.0019, 0.3393, 0.5724], ["Ga", 0.1654, 0.6664, 0.5306], ["Ga", 0.3339, 0.0014, 0.5311], ["Ga", 0.1674, 0.1674, 0.5321], ["Ga", 0.3303, 0.4997, 0.53], ["Ga", 0.4995, 0.8332, 0.5302], ["Ga", 0.4982, 0.3296, 0.5307], ["Ga", 0.6662, 0.6676, 0.5283], ["Ga", 0.8346, 0.0026, 0.5312], ["Ga", 0.6671, 0.1667, 0.5306], ["Ga", 0.833, 0.4965, 0.5302], ["Ga", 0.002, 0.8368, 0.5298], ["Ga", 0.0005, 0.3338, 0.5316], ["N", 0.0, 0.5, 0.5173], ["N", 0.1667, 0.8333, 0.5173], ["N", 0.0, 0.0, 0.5173], ["N", 0.1667, 0.3333, 0.5173], ["N", 0.3333, 0.6667, 0.5173], ["N", 0.3333, 0.1667, 0.5173], ["N", 0.5, 0.5, 0.5173], ["N", 0.6667, 0.8333, 0.5173], ["N", 0.5, 0.0, 0.5173], ["N", 0.6667, 0.3333, 0.5173], ["N", 0.8333, 0.6667, 0.5173], ["N", 0.8333, 0.1667, 0.5173], ["Ga", 0.0, 0.5, 0.4765], ["Ga", 0.1667, 0.8333, 0.4765], ["Ga", 0.0, 0.0, 0.4765], ["Ga", 0.1667, 0.3333, 0.4765], ["Ga", 0.3333, 0.6667, 0.4765], ["Ga", 0.3333, 0.1667, 0.4765], ["Ga", 0.5, 0.5, 0.4765], ["Ga", 0.6667, 0.8333, 0.4765], ["Ga", 0.5, 0.0, 0.4765], ["Ga", 0.6667, 0.3333, 0.4765], ["Ga", 0.8333, 0.6667, 0.4765], ["Ga", 0.8333, 0.1667, 0.4765], ["N", 0.1667, 0.6667, 0.4631], ["N", 0.3333, 1.0, 0.4631], ["N", 0.1667, 0.1667, 0.4631], ["N", 0.3333, 0.5, 0.4631], ["N", 0.5, 0.8333, 0.4631], ["N", 0.5, 0.3333, 0.4631], ["N", 0.6667, 0.6667, 0.4631], ["N", 0.8333, 1.0, 0.4631], ["N", 0.6667, 0.1667, 0.4631], ["N", 0.8333, 0.5, 0.4631], ["N", 0.0, 0.8333, 0.4631], ["N", 1.0, 0.3333, 0.4631], ["Ga", 0.1667, 0.6667, 0.4223], ["Ga", 0.3333, 1.0, 0.4223], ["Ga", 0.1667, 0.1667, 0.4223], ["Ga", 0.3333, 0.5, 0.4223], ["Ga", 0.5, 0.8333, 0.4223], ["Ga", 0.5, 0.3333, 0.4223], ["Ga", 0.6667, 0.6667, 0.4223], ["Ga", 0.8333, 1.0, 0.4223], ["Ga", 0.6667, 0.1667, 0.4223], ["Ga", 0.8333, 0.5, 0.4223], ["Ga", 0.0, 0.8333, 0.4223], ["Ga", 1.0, 0.3333, 0.4223], ["N", 0.0, 0.5, 0.409], ["N", 0.1667, 0.8333, 0.409], ["N", 0.0, 0.0, 0.409], ["N", 0.1667, 0.3333, 0.409], ["N", 0.3333, 0.6667, 0.409], ["N", 0.3333, 0.1667, 0.409], ["N", 0.5, 0.5, 0.409], ["N", 0.6667, 0.8333, 0.409], ["N", 0.5, 0.0, 0.409], ["N", 0.6667, 0.3333, 0.409], ["N", 0.8333, 0.6667, 0.409], ["N", 0.8333, 0.1667, 0.409], ["Ga", 0.0, 0.5, 0.3682], ["Ga", 0.1667, 0.8333, 0.3682], ["Ga", 0.0, 0.0, 0.3682], ["Ga", 0.1667, 0.3333, 0.3682], ["Ga", 0.3333, 0.6667, 0.3682], ["Ga", 0.3333, 0.1667, 0.3682], ["Ga", 0.5, 0.5, 0.3682], ["Ga", 0.6667, 0.8333, 0.3682], ["Ga", 0.5, 0.0, 0.3682], ["Ga", 0.6667, 0.3333, 0.3682], ["Ga", 0.8333, 0.6667, 0.3682], ["Ga", 0.8333, 0.1667, 0.3682], ["N", 0.1667, 0.6667, 0.3549], ["N", 0.3333, 1.0, 0.3549], ["N", 0.1667, 0.1667, 0.3549], ["N", 0.3333, 0.5, 0.3549], ["N", 0.5, 0.8333, 0.3549], ["N", 0.5, 0.3333, 0.3549], ["N", 0.6667, 0.6667, 0.3549], ["N", 0.8333, 1.0, 0.3549], ["N", 0.6667, 0.1667, 0.3549], ["N", 0.8333, 0.5, 0.3549], ["N", 0.0, 0.8333, 0.3549], ["N", 1.0, 0.3333, 0.3549], ["H", 0.3333, 1.0, 0.3336], ["H", 0.1667, 0.1667, 0.3336], ["H", 0.3333, 0.5, 0.3336], ["H", 0.5, 0.8333, 0.3336], ["H", 0.6667, 0.6667, 0.3336], ["H", 0.6667, 0.1667, 0.3336], ["H", 0.8333, 0.5, 0.3336], ["H", 0.0, 0.8333, 0.3336], ["H", 1.0, 0.3333, 0.3336], ["Ga", 0.9926, 0.4785, 0.9996], ["Ga", 0.1737, 0.8496, 0.9993], ["Ga", 0.992, 0.9983, 0.0002], ["Ga", 0.1838, 0.3273, 0.9988], ["Ga", 0.3224, 0.6597, 0.9994], ["Ga", 0.3338, 0.1698, 0.0045], ["Ga", 0.5108, 0.5203, 0.9999], ["Ga", 0.6737, 0.8381, 0.0002], ["Ga", 0.5149, 0.9986, 0.995], ["Ga", 0.654, 0.3237, 0.9977], ["Ga", 0.8462, 0.6591, 0.001], ["Ga", 0.8496, 0.1923, 0.0015], ["N", 0.1562, 0.6665, 0.0108], ["N", 0.3483, 0.007, 0.0125], ["N", 0.1632, 0.1562, 0.015], ["N", 0.338, 0.5033, 0.0135], ["N", 0.4968, 0.8263, 0.0119], ["N", 0.4995, 0.3416, 0.0124], ["N", 0.6836, 0.6747, 0.0138], ["N", 0.8336, 0.0116, 0.0135], ["N", 0.6682, 0.1683, 0.0127], ["N", 0.8279, 0.484, 0.0131], ["N", 0.0026, 0.836, 0.0133], ["N", 0.0239, 0.3387, 0.0162], ["Ga", 0.1649, 0.6663, 0.0532], ["Ga", 0.3361, 1.0, 0.054], ["Ga", 0.1651, 0.1659, 0.0552], ["Ga", 0.3332, 0.5002, 0.0539], ["Ga", 0.4994, 0.8327, 0.0532], ["Ga", 0.5016, 0.3357, 0.0543], ["Ga", 0.669, 0.668, 0.0542], ["Ga", 0.8334, 0.0018, 0.0542], ["Ga", 0.6659, 0.1663, 0.0535], ["Ga", 0.8324, 0.4972, 0.054], ["Ga", 0.0004, 0.834, 0.0541], ["Ga", 0.003, 0.334, 0.0554], ["N", 0.0, 0.5, 0.0675], ["N", 0.1667, 0.8333, 0.0675], ["N", 0.0, 0.0, 0.0675], ["N", 0.1667, 0.3333, 0.0675], ["N", 0.3333, 0.6667, 0.0675], ["N", 0.3333, 0.1667, 0.0675], ["N", 0.5, 0.5, 0.0675], ["N", 0.6667, 0.8333, 0.0675], ["N", 0.5, 0.0, 0.0675], ["N", 0.6667, 0.3333, 0.0675], ["N", 0.8333, 0.6667, 0.0675], ["N", 0.8333, 0.1667, 0.0675], ["Ga", 0.0, 0.5, 0.1082], ["Ga", 0.1667, 0.8333, 0.1082], ["Ga", 0.0, 0.0, 0.1082], ["Ga", 0.1667, 0.3333, 0.1082], ["Ga", 0.3333, 0.6667, 0.1082], ["Ga", 0.3333, 0.1667, 0.1082], ["Ga", 0.5, 0.5, 0.1082], ["Ga", 0.6667, 0.8333, 0.1082], ["Ga", 0.5, 0.0, 0.1082], ["Ga", 0.6667, 0.3333, 0.1082], ["Ga", 0.8333, 0.6667, 0.1082], ["Ga", 0.8333, 0.1667, 0.1082], ["N", 0.1667, 0.6667, 0.1216], ["N", 0.3333, 1.0, 0.1216], ["N", 0.1667, 0.1667, 0.1216], ["N", 0.3333, 0.5, 0.1216], ["N", 0.5, 0.8333, 0.1216], ["N", 0.5, 0.3333, 0.1216], ["N", 0.6667, 0.6667, 0.1216], ["N", 0.8333, 1.0, 0.1216], ["N", 0.6667, 0.1667, 0.1216], ["N", 0.8333, 0.5, 0.1216], ["N", 0.0, 0.8333, 0.1216], ["N", 1.0, 0.3333, 0.1216], ["Ga", 0.1667, 0.6667, 0.1624], ["Ga", 0.3333, 1.0, 0.1624], ["Ga", 0.1667, 0.1667, 0.1624], ["Ga", 0.3333, 0.5, 0.1624], ["Ga", 0.5, 0.8333, 0.1624], ["Ga", 0.5, 0.3333, 0.1624], ["Ga", 0.6667, 0.6667, 0.1624], ["Ga", 0.8333, 1.0, 0.1624], ["Ga", 0.6667, 0.1667, 0.1624], ["Ga", 0.8333, 0.5, 0.1624], ["Ga", 0.0, 0.8333, 0.1624], ["Ga", 1.0, 0.3333, 0.1624], ["N", 0.0, 0.5, 0.1757], ["N", 0.1667, 0.8333, 0.1757], ["N", 0.0, 0.0, 0.1757], ["N", 0.1667, 0.3333, 0.1757], ["N", 0.3333, 0.6667, 0.1757], ["N", 0.3333, 0.1667, 0.1757], ["N", 0.5, 0.5, 0.1757], ["N", 0.6667, 0.8333, 0.1757], ["N", 0.5, 0.0, 0.1757], ["N", 0.6667, 0.3333, 0.1757], ["N", 0.8333, 0.6667, 0.1757], ["N", 0.8333, 0.1667, 0.1757], ["Ga", 0.0, 0.5, 0.2165], ["Ga", 0.1667, 0.8333, 0.2165], ["Ga", 0.0, 0.0, 0.2165], ["Ga", 0.1667, 0.3333, 0.2165], ["Ga", 0.3333, 0.6667, 0.2165], ["Ga", 0.3333, 0.1667, 0.2165], ["Ga", 0.5, 0.5, 0.2165], ["Ga", 0.6667, 0.8333, 0.2165], ["Ga", 0.5, 0.0, 0.2165], ["Ga", 0.6667, 0.3333, 0.2165], ["Ga", 0.8333, 0.6667, 0.2165], ["Ga", 0.8333, 0.1667, 0.2165], ["N", 0.1667, 0.6667, 0.2298], ["N", 0.3333, 1.0, 0.2298], ["N", 0.1667, 0.1667, 0.2298], ["N", 0.3333, 0.5, 0.2298], ["N", 0.5, 0.8333, 0.2298], ["N", 0.5, 0.3333, 0.2298], ["N", 0.6667, 0.6667, 0.2298], ["N", 0.8333, 1.0, 0.2298], ["N", 0.6667, 0.1667, 0.2298], ["N", 0.8333, 0.5, 0.2298], ["N", 0.0, 0.8333, 0.2298], ["N", 1.0, 0.3333, 0.2298], ["H", 0.3333, 1.0, 0.2511], ["H", 0.1667, 0.1667, 0.2511], ["H", 0.3333, 0.5, 0.2511], ["H", 0.5, 0.8333, 0.2511], ["H", 0.6667, 0.6667, 0.2511], ["H", 0.6667, 0.1667, 0.2511], ["H", 0.8333, 0.5, 0.2511], ["H", 0.0, 0.8333, 0.2511], ["H", 1.0, 0.3333, 0.2511], ["N", 0.4346, 0.5616, 0.6632], ["Dy", 0.2388, 0.8942, 0.8245], ["Dy", 0.5221, 0.814, 0.6453], ["O", 0.2042, 0.9188, 0.9619], ["Dy", 0.1708, 0.7385, 0.936], ["O", 0.4956, 0.8494, 0.7957], ["N", 0.9487, 0.3117, 0.7474], ["Dy", 0.2837, 0.7354, 0.769], ["O", 0.8359, 0.2204, 0.624], ["O", 0.8346, 0.7443, 0.8563], ["Dy", 0.2852, 0.3085, 0.8744], ["O", 0.8319, 0.9782, 0.7354], ["O", 0.7416, 0.5587, 0.9098], ["O", 0.1943, 0.5635, 0.6728], ["Dy", 0.5366, 0.0746, 0.7807], ["O", 0.7899, 0.9139, 0.8111], ["O", 0.9936, 0.189, 0.9131], ["N", 0.7957, 0.6055, 0.6679], ["N", 0.0298, 0.5267, 0.9142], ["Al", 0.6018, 0.2945, 0.7094], ["Dy", 0.8278, 0.8077, 0.6503], ["N", 0.4325, 0.9128, 0.6796], ["N", 0.4894, 0.0658, 0.8298], ["N", 0.9099, 0.3103, 0.9658], ["Dy", 0.071, 0.5247, 0.8262], ["O", 0.1416, 0.422, 0.8608], ["Dy", 0.9726, 0.1231, 0.8214], ["O", 0.0811, 0.9542, 0.8106], ["O", 0.3512, 0.1943, 0.9125], ["Dy", 0.0509, 0.3775, 0.7049], ["O", 0.8191, 0.0895, 0.8566], ["Dy", 0.8642, 0.771, 0.812], ["O", 0.2608, 0.5562, 0.7988], ["N", 0.49, 0.4173, 0.8493], ["Dy", 0.4927, 0.1127, 0.6499], ["N", 0.2385, 0.2958, 0.9618], ["Dy", 0.6018, 0.9272, 0.8368], ["O", 0.9639, 0.9921, 0.9618], ["O", 0.5136, 0.1658, 0.736], ["Dy", 0.4502, 0.5446, 0.8154], ["N", 0.3125, 0.133, 0.6301], ["O", 0.7292, 0.2138, 0.9125], ["N", 0.6968, 0.3241, 0.7914], ["Dy", 0.8054, 0.4023, 0.6513], ["O", 0.9724, 0.3201, 0.8057], ["Al", 0.9004, 0.1305, 0.7555], ["O", 0.1533, 0.2422, 0.6839], ["O", 0.6945, 0.8537, 0.678], ["Dy", 0.2206, 0.1033, 0.7752], ["O", 0.3593, 0.8099, 0.9115], ["Dy", 0.5118, 0.1093, 0.9268], ["Dy", 0.5984, 0.5499, 0.6891], ["Dy", 0.4967, 0.7539, 0.9394], ["O", 0.1822, 0.0501, 0.732], ["O", 0.7535, 0.0971, 0.7775], ["O", 0.5253, 0.9853, 0.6208], ["Dy", 0.9151, 0.2927, 0.8805], ["Dy", 0.9842, 0.1853, 0.6453], ["O", 0.9891, 0.5336, 0.6247], ["Al", 0.1399, 0.9799, 0.6402], ["O", 0.2788, 0.6347, 0.9604], ["O", 0.8888, 0.6341, 0.9638], ["Dy", 0.1808, 0.3842, 0.7699], ["O", 0.1477, 0.8414, 0.6218], ["O", 0.6753, 0.7976, 0.6197], ["O", 0.8565, 0.4333, 0.855], ["N", 0.5552, 0.9939, 0.9567], ["N", 0.5014, 0.854, 0.7377], ["Dy", 0.9163, 0.9557, 0.8813], ["O", 0.1095, 0.6996, 0.7992], ["Dy", 0.8026, 0.0839, 0.9432], ["Dy", 0.943, 0.646, 0.8817], ["Dy", 0.591, 0.4251, 0.7674], ["O", 0.1891, 0.7422, 0.7256], ["O", 0.652, 0.6407, 0.7871], ["O", 0.043, 0.145, 0.7752], ["Dy", 0.9126, 0.6272, 0.709], ["O", 0.699, 0.8568, 0.9621], ["Dy", 0.445, 0.3931, 0.9388], ["O", 0.4886, 0.3136, 0.6845], ["Al", 0.842, 0.2959, 0.7801], ["O", 0.6264, 0.3117, 0.624], ["Al", 0.2735, 0.5281, 0.6442], ["N", 0.0699, 0.8914, 0.676], ["O", 0.8955, 0.1565, 0.6881], ["Dy", 0.3582, 0.694, 0.7053], ["N", 0.0123, 0.8591, 0.9096], ["Dy", 0.8174, 0.7597, 0.9395], ["O", 0.9518, 0.4903, 0.6878], ["O", 0.3151, 0.6757, 0.6228], ["Dy", 0.6714, 0.0162, 0.7028], ["Dy", 0.3291, 0.3112, 0.6567], ["O", 0.5419, 0.5822, 0.9628], ["O", 0.3091, 0.9544, 0.7762], ["Dy", 0.8187, 0.4307, 0.9381], ["Dy", 0.2961, 0.638, 0.879], ["O", 0.0959, 0.1243, 0.8576], ["Dy", 0.1315, 0.3994, 0.9382], ["N", 0.6923, 0.4778, 0.725], ["N", 0.3614, 0.3418, 0.7814], ["Dy", 0.1183, 0.6971, 0.6545], ["O", 0.1514, 0.7143, 0.8566], ["N", 0.3781, 0.5073, 0.9063], ["O", 0.7092, 0.8281, 0.907], ["N", 0.992, 0.0, 0.6267], ["Dy", 0.651, 0.8469, 0.768], ["Dy", 0.316, 0.9641, 0.7173], ["Dy", 0.0294, 0.039, 0.7039], ["O", 0.5977, 0.3039, 0.958], ["O", 0.2461, 0.5146, 0.7332], ["O", 0.668, 0.2204, 0.6842], ["Dy", 0.6195, 0.3035, 0.8368], ["Dy", 0.6006, 0.6189, 0.879], ["N", 0.4888, 0.7057, 0.8523], ["Dy", 0.1487, 0.0566, 0.9371], ["N", 0.1875, 0.3585, 0.6268]]}, "structure_after_r2scan": {"lattice_angstrom": [[9.567, 5.524, 0.0], [-9.567, 5.524, 0.0], [0.0, 0.0, 47.984]], "sites_fractional": [["Ga", 0.999, 0.5015, 0.5876], ["Ga", 0.1658, 0.8349, 0.5841], ["Ga", 0.9953, 0.0044, 0.5872], ["Ga", 0.1672, 0.335, 0.5881], ["Ga", 0.3285, 0.6691, 0.5844], ["Ga", 0.3244, 0.1585, 0.5907], ["Ga", 0.4962, 0.4986, 0.5784], ["Ga", 0.6689, 0.8352, 0.5836], ["Ga", 0.5014, 0.9978, 0.5843], ["Ga", 0.6559, 0.3256, 0.5866], ["Ga", 0.8339, 0.6652, 0.5773], ["Ga", 0.8294, 0.1755, 0.5867], ["N", 0.1617, 0.6665, 0.5714], ["N", 0.334, 0.0009, 0.572], ["N", 0.1661, 0.1675, 0.5728], ["N", 0.3316, 0.5029, 0.5715], ["N", 0.4987, 0.8293, 0.5708], ["N", 0.4909, 0.3281, 0.5727], ["N", 0.6656, 0.6642, 0.5698], ["N", 0.8314, 0.0066, 0.5719], ["N", 0.6636, 0.1679, 0.5709], ["N", 0.8274, 0.4939, 0.5723], ["N", 0.9973, 0.8362, 0.571], ["N", 0.0018, 0.3384, 0.5725], ["Ga", 0.1654, 0.6663, 0.5309], ["Ga", 0.3341, 0.0014, 0.5314], ["Ga", 0.1675, 0.1674, 0.5323], ["Ga", 0.3304, 0.4997, 0.5304], ["Ga", 0.4994, 0.8331, 0.5306], ["Ga", 0.498, 0.3295, 0.5311], ["Ga", 0.6662, 0.6675, 0.5288], ["Ga", 0.8345, 0.0027, 0.5314], ["Ga", 0.667, 0.1664, 0.5309], ["Ga", 0.8329, 0.4964, 0.5306], ["Ga", 0.0019, 0.8366, 0.5301], ["Ga", 0.0005, 0.3338, 0.5319], ["N", 0.0, 0.5, 0.5173], ["N", 0.1667, 0.8333, 0.5173], ["N", 0.0, 0.0, 0.5173], ["N", 0.1667, 0.3333, 0.5173], ["N", 0.3333, 0.6667, 0.5173], ["N", 0.3333, 0.1667, 0.5173], ["N", 0.5, 0.5, 0.5173], ["N", 0.6667, 0.8333, 0.5173], ["N", 0.5, 0.0, 0.5173], ["N", 0.6667, 0.3333, 0.5173], ["N", 0.8333, 0.6667, 0.5173], ["N", 0.8333, 0.1667, 0.5173], ["Ga", 0.0, 0.5, 0.4765], ["Ga", 0.1667, 0.8333, 0.4765], ["Ga", 0.0, 0.0, 0.4765], ["Ga", 0.1667, 0.3333, 0.4765], ["Ga", 0.3333, 0.6667, 0.4765], ["Ga", 0.3333, 0.1667, 0.4765], ["Ga", 0.5, 0.5, 0.4765], ["Ga", 0.6667, 0.8333, 0.4765], ["Ga", 0.5, 0.0, 0.4765], ["Ga", 0.6667, 0.3333, 0.4765], ["Ga", 0.8333, 0.6667, 0.4765], ["Ga", 0.8333, 0.1667, 0.4765], ["N", 0.1667, 0.6667, 0.4631], ["N", 0.3333, 1.0, 0.4631], ["N", 0.1667, 0.1667, 0.4631], ["N", 0.3333, 0.5, 0.4631], ["N", 0.5, 0.8333, 0.4631], ["N", 0.5, 0.3333, 0.4631], ["N", 0.6667, 0.6667, 0.4631], ["N", 0.8333, 1.0, 0.4631], ["N", 0.6667, 0.1667, 0.4631], ["N", 0.8333, 0.5, 0.4631], ["N", 0.0, 0.8333, 0.4631], ["N", 1.0, 0.3333, 0.4631], ["Ga", 0.1667, 0.6667, 0.4223], ["Ga", 0.3333, 1.0, 0.4223], ["Ga", 0.1667, 0.1667, 0.4223], ["Ga", 0.3333, 0.5, 0.4223], ["Ga", 0.5, 0.8333, 0.4223], ["Ga", 0.5, 0.3333, 0.4223], ["Ga", 0.6667, 0.6667, 0.4223], ["Ga", 0.8333, 1.0, 0.4223], ["Ga", 0.6667, 0.1667, 0.4223], ["Ga", 0.8333, 0.5, 0.4223], ["Ga", 0.0, 0.8333, 0.4223], ["Ga", 1.0, 0.3333, 0.4223], ["N", 0.0, 0.5, 0.409], ["N", 0.1667, 0.8333, 0.409], ["N", 0.0, 0.0, 0.409], ["N", 0.1667, 0.3333, 0.409], ["N", 0.3333, 0.6667, 0.409], ["N", 0.3333, 0.1667, 0.409], ["N", 0.5, 0.5, 0.409], ["N", 0.6667, 0.8333, 0.409], ["N", 0.5, 0.0, 0.409], ["N", 0.6667, 0.3333, 0.409], ["N", 0.8333, 0.6667, 0.409], ["N", 0.8333, 0.1667, 0.409], ["Ga", 0.0, 0.5, 0.3682], ["Ga", 0.1667, 0.8333, 0.3682], ["Ga", 0.0, 0.0, 0.3682], ["Ga", 0.1667, 0.3333, 0.3682], ["Ga", 0.3333, 0.6667, 0.3682], ["Ga", 0.3333, 0.1667, 0.3682], ["Ga", 0.5, 0.5, 0.3682], ["Ga", 0.6667, 0.8333, 0.3682], ["Ga", 0.5, 0.0, 0.3682], ["Ga", 0.6667, 0.3333, 0.3682], ["Ga", 0.8333, 0.6667, 0.3682], ["Ga", 0.8333, 0.1667, 0.3682], ["N", 0.1667, 0.6667, 0.3549], ["N", 0.3333, 1.0, 0.3549], ["N", 0.1667, 0.1667, 0.3549], ["N", 0.3333, 0.5, 0.3549], ["N", 0.5, 0.8333, 0.3549], ["N", 0.5, 0.3333, 0.3549], ["N", 0.6667, 0.6667, 0.3549], ["N", 0.8333, 1.0, 0.3549], ["N", 0.6667, 0.1667, 0.3549], ["N", 0.8333, 0.5, 0.3549], ["N", 0.0, 0.8333, 0.3549], ["N", 1.0, 0.3333, 0.3549], ["H", 0.3333, 1.0, 0.3336], ["H", 0.1667, 0.1667, 0.3336], ["H", 0.3333, 0.5, 0.3336], ["H", 0.5, 0.8333, 0.3336], ["H", 0.6667, 0.6667, 0.3336], ["H", 0.6667, 0.1667, 0.3336], ["H", 0.8333, 0.5, 0.3336], ["H", 0.0, 0.8333, 0.3336], ["H", 1.0, 0.3333, 0.3336], ["Ga", 0.9973, 0.4885, 0.0022], ["Ga", 0.1744, 0.85, 0.9989], ["Ga", 0.9916, 0.9964, 0.9996], ["Ga", 0.1826, 0.3256, 0.9983], ["Ga", 0.3245, 0.6593, 0.9993], ["Ga", 0.332, 0.1704, 0.0034], ["Ga", 0.51, 0.5178, 0.9997], ["Ga", 0.6732, 0.8369, 0.9998], ["Ga", 0.5144, 0.9969, 0.9944], ["Ga", 0.6529, 0.3211, 0.9977], ["Ga", 0.8443, 0.6574, 0.0007], ["Ga", 0.849, 0.1908, 0.9997], ["N", 0.1612, 0.6704, 0.0115], ["N", 0.3477, 0.0082, 0.0121], ["N", 0.1613, 0.1552, 0.0149], ["N", 0.3371, 0.5013, 0.0134], ["N", 0.4975, 0.8255, 0.012], ["N", 0.4995, 0.3406, 0.0124], ["N", 0.6826, 0.6735, 0.0136], ["N", 0.8338, 0.0108, 0.013], ["N", 0.6688, 0.1671, 0.0124], ["N", 0.827, 0.4832, 0.0135], ["N", 0.0024, 0.834, 0.013], ["N", 0.0219, 0.3398, 0.0154], ["Ga", 0.1663, 0.6676, 0.0535], ["Ga", 0.3365, 0.0008, 0.0534], ["Ga", 0.1649, 0.1655, 0.0549], ["Ga", 0.3331, 0.4999, 0.0537], ["Ga", 0.4996, 0.8328, 0.053], ["Ga", 0.5011, 0.3353, 0.054], ["Ga", 0.669, 0.6682, 0.054], ["Ga", 0.8334, 0.002, 0.0536], ["Ga", 0.6662, 0.1661, 0.0531], ["Ga", 0.8315, 0.4971, 0.0543], ["Ga", 0.0004, 0.834, 0.0537], ["Ga", 0.0028, 0.3331, 0.0549], ["N", 0.0, 0.5, 0.0675], ["N", 0.1667, 0.8333, 0.0675], ["N", 0.0, 0.0, 0.0675], ["N", 0.1667, 0.3333, 0.0675], ["N", 0.3333, 0.6667, 0.0675], ["N", 0.3333, 0.1667, 0.0675], ["N", 0.5, 0.5, 0.0675], ["N", 0.6667, 0.8333, 0.0675], ["N", 0.5, 0.0, 0.0675], ["N", 0.6667, 0.3333, 0.0675], ["N", 0.8333, 0.6667, 0.0675], ["N", 0.8333, 0.1667, 0.0675], ["Ga", 0.0, 0.5, 0.1082], ["Ga", 0.1667, 0.8333, 0.1082], ["Ga", 0.0, 0.0, 0.1082], ["Ga", 0.1667, 0.3333, 0.1082], ["Ga", 0.3333, 0.6667, 0.1082], ["Ga", 0.3333, 0.1667, 0.1082], ["Ga", 0.5, 0.5, 0.1082], ["Ga", 0.6667, 0.8333, 0.1082], ["Ga", 0.5, 0.0, 0.1082], ["Ga", 0.6667, 0.3333, 0.1082], ["Ga", 0.8333, 0.6667, 0.1082], ["Ga", 0.8333, 0.1667, 0.1082], ["N", 0.1667, 0.6667, 0.1216], ["N", 0.3333, 1.0, 0.1216], ["N", 0.1667, 0.1667, 0.1216], ["N", 0.3333, 0.5, 0.1216], ["N", 0.5, 0.8333, 0.1216], ["N", 0.5, 0.3333, 0.1216], ["N", 0.6667, 0.6667, 0.1216], ["N", 0.8333, 1.0, 0.1216], ["N", 0.6667, 0.1667, 0.1216], ["N", 0.8333, 0.5, 0.1216], ["N", 0.0, 0.8333, 0.1216], ["N", 1.0, 0.3333, 0.1216], ["Ga", 0.1667, 0.6667, 0.1624], ["Ga", 0.3333, 1.0, 0.1624], ["Ga", 0.1667, 0.1667, 0.1624], ["Ga", 0.3333, 0.5, 0.1624], ["Ga", 0.5, 0.8333, 0.1624], ["Ga", 0.5, 0.3333, 0.1624], ["Ga", 0.6667, 0.6667, 0.1624], ["Ga", 0.8333, 1.0, 0.1624], ["Ga", 0.6667, 0.1667, 0.1624], ["Ga", 0.8333, 0.5, 0.1624], ["Ga", 0.0, 0.8333, 0.1624], ["Ga", 1.0, 0.3333, 0.1624], ["N", 0.0, 0.5, 0.1757], ["N", 0.1667, 0.8333, 0.1757], ["N", 0.0, 0.0, 0.1757], ["N", 0.1667, 0.3333, 0.1757], ["N", 0.3333, 0.6667, 0.1757], ["N", 0.3333, 0.1667, 0.1757], ["N", 0.5, 0.5, 0.1757], ["N", 0.6667, 0.8333, 0.1757], ["N", 0.5, 0.0, 0.1757], ["N", 0.6667, 0.3333, 0.1757], ["N", 0.8333, 0.6667, 0.1757], ["N", 0.8333, 0.1667, 0.1757], ["Ga", 0.0, 0.5, 0.2165], ["Ga", 0.1667, 0.8333, 0.2165], ["Ga", 0.0, 0.0, 0.2165], ["Ga", 0.1667, 0.3333, 0.2165], ["Ga", 0.3333, 0.6667, 0.2165], ["Ga", 0.3333, 0.1667, 0.2165], ["Ga", 0.5, 0.5, 0.2165], ["Ga", 0.6667, 0.8333, 0.2165], ["Ga", 0.5, 0.0, 0.2165], ["Ga", 0.6667, 0.3333, 0.2165], ["Ga", 0.8333, 0.6667, 0.2165], ["Ga", 0.8333, 0.1667, 0.2165], ["N", 0.1667, 0.6667, 0.2298], ["N", 0.3333, 1.0, 0.2298], ["N", 0.1667, 0.1667, 0.2298], ["N", 0.3333, 0.5, 0.2298], ["N", 0.5, 0.8333, 0.2298], ["N", 0.5, 0.3333, 0.2298], ["N", 0.6667, 0.6667, 0.2298], ["N", 0.8333, 1.0, 0.2298], ["N", 0.6667, 0.1667, 0.2298], ["N", 0.8333, 0.5, 0.2298], ["N", 0.0, 0.8333, 0.2298], ["N", 1.0, 0.3333, 0.2298], ["H", 0.3333, 1.0, 0.2511], ["H", 0.1667, 0.1667, 0.2511], ["H", 0.3333, 0.5, 0.2511], ["H", 0.5, 0.8333, 0.2511], ["H", 0.6667, 0.6667, 0.2511], ["H", 0.6667, 0.1667, 0.2511], ["H", 0.8333, 0.5, 0.2511], ["H", 0.0, 0.8333, 0.2511], ["H", 1.0, 0.3333, 0.2511], ["N", 0.4323, 0.5569, 0.6633], ["Dy", 0.2343, 0.8769, 0.8237], ["Dy", 0.519, 0.8065, 0.646], ["O", 0.2025, 0.9098, 0.9611], ["Dy", 0.1749, 0.7269, 0.9357], ["O", 0.4919, 0.8304, 0.795], ["N", 0.9447, 0.2949, 0.7475], ["Dy", 0.2824, 0.7161, 0.7688], ["O", 0.8382, 0.2173, 0.6241], ["O", 0.8346, 0.7316, 0.8559], ["Dy", 0.2841, 0.2956, 0.8739], ["O", 0.8282, 0.9636, 0.735], ["O", 0.7454, 0.55, 0.9097], ["O", 0.189, 0.555, 0.6727], ["Dy", 0.5353, 0.0596, 0.7803], ["O", 0.7859, 0.8973, 0.8109], ["O", 0.9877, 0.1765, 0.9126], ["N", 0.795, 0.5996, 0.6677], ["N", 0.0279, 0.5164, 0.9146], ["Al", 0.6024, 0.2921, 0.7097], ["Dy", 0.8274, 0.8049, 0.651], ["N", 0.4327, 0.9057, 0.6796], ["N", 0.4869, 0.0503, 0.8288], ["N", 0.9026, 0.2879, 0.9636], ["Dy", 0.0705, 0.5099, 0.8265], ["O", 0.1399, 0.4079, 0.8612], ["Dy", 0.9687, 0.1061, 0.8208], ["O", 0.076, 0.9348, 0.8099], ["O", 0.3471, 0.1852, 0.9121], ["Dy", 0.0469, 0.3673, 0.7057], ["O", 0.8155, 0.0747, 0.8558], ["Dy", 0.8583, 0.7539, 0.8115], ["O", 0.2581, 0.5385, 0.7996], ["N", 0.4892, 0.4032, 0.849], ["Dy", 0.4918, 0.1068, 0.651], ["N", 0.234, 0.2873, 0.9619], ["Dy", 0.5998, 0.9116, 0.8357], ["O", 0.9614, 0.9793, 0.9614], ["O", 0.5141, 0.1701, 0.7375], ["Dy", 0.4494, 0.5292, 0.8148], ["N", 0.3119, 0.1301, 0.6304], ["O", 0.7257, 0.2049, 0.9115], ["N", 0.6952, 0.3091, 0.7914], ["Dy", 0.8036, 0.3991, 0.6521], ["O", 0.9711, 0.3045, 0.8057], ["Al", 0.8968, 0.1144, 0.7555], ["O", 0.1538, 0.2372, 0.6849], ["O", 0.6871, 0.8368, 0.6789], ["Dy", 0.2191, 0.0898, 0.7751], ["O", 0.3561, 0.7885, 0.9108], ["Dy", 0.513, 0.1106, 0.927], ["Dy", 0.5998, 0.5499, 0.6893], ["Dy", 0.4935, 0.7368, 0.9382], ["O", 0.1816, 0.0357, 0.732], ["O", 0.7522, 0.0806, 0.7781], ["O", 0.5249, 0.9815, 0.6213], ["Dy", 0.9099, 0.2762, 0.8792], ["Dy", 0.9848, 0.1808, 0.6458], ["O", 0.9881, 0.5315, 0.6252], ["Al", 0.1381, 0.9767, 0.6399], ["O", 0.278, 0.6284, 0.9609], ["O", 0.8819, 0.6233, 0.964], ["Dy", 0.1777, 0.3694, 0.7703], ["O", 0.1475, 0.8386, 0.6218], ["O", 0.6762, 0.7967, 0.62], ["O", 0.8569, 0.4212, 0.8547], ["N", 0.5498, 0.9864, 0.9562], ["N", 0.5007, 0.8521, 0.7376], ["Dy", 0.9112, 0.9396, 0.8801], ["O", 0.1131, 0.6845, 0.7988], ["Dy", 0.7927, 0.0674, 0.9414], ["Dy", 0.9441, 0.6343, 0.8813], ["Dy", 0.5882, 0.4068, 0.7668], ["O", 0.1876, 0.7319, 0.7243], ["O", 0.6488, 0.6242, 0.7868], ["O", 0.0398, 0.1277, 0.7746], ["Dy", 0.9125, 0.6227, 0.7087], ["O", 0.6944, 0.8475, 0.9617], ["Dy", 0.4373, 0.3837, 0.9385], ["O", 0.4924, 0.3137, 0.6845], ["Al", 0.8403, 0.2805, 0.7803], ["O", 0.6256, 0.3061, 0.6241], ["Al", 0.2712, 0.5226, 0.6445], ["N", 0.0623, 0.886, 0.6749], ["O", 0.8936, 0.1446, 0.6882], ["Dy", 0.3544, 0.6849, 0.7054], ["N", 0.0081, 0.8478, 0.909], ["Dy", 0.8161, 0.7506, 0.9388], ["O", 0.9448, 0.4768, 0.6892], ["O", 0.3124, 0.6708, 0.6231], ["Dy", 0.6689, 0.0052, 0.7028], ["Dy", 0.3293, 0.3081, 0.6577], ["O", 0.5379, 0.5733, 0.9625], ["O", 0.3082, 0.9391, 0.7742], ["Dy", 0.8163, 0.4235, 0.9373], ["Dy", 0.2977, 0.624, 0.8781], ["O", 0.0925, 0.1111, 0.8572], ["Dy", 0.1127, 0.3779, 0.9377], ["N", 0.6946, 0.4768, 0.7248], ["N", 0.3586, 0.3274, 0.781], ["Dy", 0.1207, 0.6963, 0.6549], ["O", 0.1496, 0.701, 0.8562], ["N", 0.3847, 0.5006, 0.9054], ["O", 0.7081, 0.8185, 0.9067], ["N", 0.9915, 0.9977, 0.6263], ["Dy", 0.649, 0.8328, 0.7674], ["Dy", 0.3238, 0.9559, 0.7205], ["Dy", 0.0305, 0.0317, 0.7044], ["O", 0.596, 0.2972, 0.9582], ["O", 0.2426, 0.5132, 0.7354], ["O", 0.6657, 0.2136, 0.6849], ["Dy", 0.6188, 0.288, 0.8362], ["Dy", 0.5986, 0.6034, 0.8781], ["N", 0.4891, 0.6917, 0.8517], ["Dy", 0.1444, 0.0416, 0.936], ["N", 0.1872, 0.3538, 0.6269]]}, "definitions": "The barrier for holes is the channel's valence edge less the insulator's, and that for electrons is the insulator's conduction edge less the channel's. By our own rule, the glass's valence edge passes over one filled level for every 20 anions, which in oxides usually puts it 0.2 to 0.7 eV under the highest, and with nitrogen can put it further. Its conduction edge passes over up to as many empty levels that are spread over fewer than ten atoms.", "run_times": ["r²SCAN and HSE06 on the channel's crystal in our DFT code (4 atoms): 11 s on 16 vCPUs (Intel Xeon).", "melt, quench and vibrations of the glass with PET-MAD, 6 runs (99 atoms): 1,153 to 1,555 s each on 4 vCPUs (AMD EPYC).", "r²SCAN relaxation of the glass in our DFT code, 6 runs (99 atoms): 160 to 822 s each on 16 vCPUs (Intel Xeon).", "levels of the glass in our DFT code, once with HSE06 and twice with dielectric-dependent PBE0, 6 runs (99 atoms): 350 to 639 s each on 16 vCPUs (Intel Xeon).", "melt and quench of the insulator on the channel with PET-MAD, 10 runs (284 atoms): 993 to 1,616 s each on 16 vCPUs (AMD EPYC, Intel Xeon).", "r²SCAN relaxation of the stack in our DFT code, 10 runs (374 atoms): 540 to 2,486 s each on 16 vCPUs (Intel Xeon)."]}